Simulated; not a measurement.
{"property": "formation energy and charge levels of a defect in a 2D semiconductor or insulator", "host": "monolayer GaSe (GaSe type)", "formula": "GaSe", "defect": "an interstitial of B inside the layer", "symbol": "B_i", "series": ["Interstitials in monolayer GaSe, with what is put in changing", "Monolayers with B as an interstitial, with the host changing"], "method": "Plane-wave PAW DFT in our DFT code, on a free-standing monolayer that repeats only in its plane, with no symmetry and no vibrations. r²SCAN+rVV10 made 99 rough relaxations in a cell of 48 sites at one k-point, from different sites, remade bonds, random moves and net spins, and from the lowest neutral shapes among 120 relaxations in a learned potential. The search had no starts from the learned potential PET-MAD. In 3,051 other cases its starts gave a neutral form over 0.1 eV (4% of a typical gap) below the other first starts' in 1.0%, and such a form of another defect in 2.4%. That test covered only neutral states. r²SCAN+rVV10 relaxed the lowest few at each charge in the main cell of 144 sites at Γ, and HSE06, which has no dispersion here, relaxed the lowest few of those, and each charge's shape at the next. r²SCAN+rVV10 also tried HSE06's lowest. rev-vdW-DF2 relaxed only r²SCAN+rVV10's lowest, or failing that HSE06's. Each of these three functionals has its own lattice, which is held. Forces were brought under 0.025 eV/Å. The charges from −2 to +2 were tried. The screened hybrid is a single point on HSE06's structure. It is r²SCAN with a share of exact exchange that follows the sheet's calculated screening, from 13% at short range to 100% at long range. Spin–orbit coupling is only in the values that name it, which are single points with any moment along the normal. Each listed charge's lowest state in the main cell was tested by our DFT code's search for lower electronic states. A charged cell is corrected to a lone defect by our own form of the dielectric-slab correction (after Komsa and others, Phys. Rev. X 4, 031044), with r²SCAN+rVV10's static polarisabilities and the far atoms' potentials.", "lab_check_and_known_error": "This kind missed its lab check for levels, sites and ionisation energies, and passed it for the type of doping. The levels were measured by tunnelling in Mo and W dichalcogenides on substrates, while these sheets are free, and are themselves uncertain by 0.1 to 0.35 eV. With spin–orbit shifts added, HSE06's one-electron levels missed 21 measured depths by 0.30 eV on average (14% of the gap, against a mark of 10%), mostly by being shallower, and ordered 87% of clearly different pairs rightly. Its charge transition levels missed 12 by 0.29 eV (15%), the screened hybrid's by 0.27 (14%), and both ordered only 55% rightly. HSE06 had the measured type of doping in 24 of 26 cases, and the site, shape or spin in 10 of 14, some of them measured on thicker crystals, and two hosts' ionisation energies missed by 3% on average. Before doubtful measurements were set aside those were 25 of 29, 10 of 15 and, for three hosts, 6%. No formation energy was checked against a measurement. In r²SCAN+rVV10, and mostly in Mo and W dichalcogenides, a cell about twice as large moved formation energies and levels by 0.02 eV on average (under 1% of the mean energy or gap), though a shallow carrier's can move by 0.2. In that functional VASP repeated 49 formation energies to 0.02 eV on average (0.7% of their mean size), and 99 levels to under 0.01 eV (0.3% of the gap). In 59 cases from across this kind, a search with three times the starts found an HSE06 state that was over 0.1 eV lower (4% of a typical gap) at 10 of 195 charges, by up to 0.85 eV, though at none in a Mo or W dichalcogenide.", "definitions": "A defect counts as named while its guests stay near their sites and no other atom leaves its own by most of a bond. Other defects of the same atoms, such as swaps, weren't searched in full. Charge transition levels are thermodynamic, between the lowest shapes and spins found at each charge, and include the weakly screened energy of charging a sheet in vacuum. Of the band gaps, only the screened hybrid's and G₀W₀'s have that energy too, so a level just beyond another method's edge (a negative depth) can be inside a free sheet's gap. The screened hybrid's depths can be a few tenths of an eV too large, as its gap is mostly wider than G₀W₀'s and lacks spin–orbit coupling. A substrate or a dielectric would narrow the gap, and make donors and acceptors shallower. A carrier spreads over the cell if its mean weight on the outer half of the atoms is over 60% of that on all. A charge that is only such a carrier isn't counted, and a method that doesn't hold a charge has no value for its levels. A defect that is positive at mid-gap acts as a donor, and one that is negative as an acceptor, while a neutral one may still be a deep trap. There two charges are given where a level lies within 0.1 eV, and a neutral defect's spread carrier counts as given up. The screening length is 2π times the in-plane polarisability. One-electron levels are Kohn–Sham eigenvalues above that method's valence band, aligned by the far atoms with no charge correction. They're among the ten bands on either side of the last filled one, less those that spread over the cell. Without spin or spin–orbit coupling each holds two electrons. HSE06's solid reservoirs have r²SCAN+rVV10's cells, which are scaled to its own minimum unless they hold layers, chains or molecules. In a limit that is rich in one of the host's elements, the monolayer sets the other's, and no further compound is considered. A method in which the monolayer is unstable against its elements has no such limits. Heights count from the bent sheet, and nearest atoms are in Å from the defect's middle, with z along the normal. Moments are Hirshfeld's. A small v is a vacancy.", "notes": ["In HSE06 and r²SCAN+rVV10 neutral B_i is metastable, since the same atoms are lower as another defect, which is described at the end. No barrier between them was calculated, and no other neutral value is of that form.", "B_i(0) is counted, in r²SCAN+rVV10 and the runs that start from it, with another shape. There: One B lies 0.58 Å from the sheet's middle plane, with 2 Ga at 1.97 and 1.99 Å and 1 Se at 2.02 Å. Of the host's atoms, these have drawn apart: Ga–Ga from 2.43 to 3.48 Å. The sheet bends by 0.2 Å across the cell.", "In r²SCAN+rVV10 the level to the charge +2 lies well inside the valence band, and isn't listed."], "host_values": {"lattice_constants_Å": {"HSE06": [3.776], "r²SCAN+rVV10": [3.751], "rev-vdW-DF2": [3.793]}, "bonds_in_HSE06_Å": {"Ga–Ga": [2.46], "Ga–Se": [2.47]}, "band_gap_eV": {"HSE06": 2.85, "screened hybrid": 3.74, "r²SCAN+rVV10": 2.59, "rev-vdW-DF2": 1.86, "r²SCAN+rVV10 with spin–orbit coupling": 2.57, "G₀W₀ from r²SCAN, on HSE06's structure": 3.68}, "valence_band_from_the_vacuum_eV": {"HSE06": -6.31, "screened hybrid": -6.79, "r²SCAN+rVV10": -6.08, "rev-vdW-DF2": -6.02, "r²SCAN+rVV10 with spin–orbit coupling": -6.06}, "static_screening_length_in_r²SCAN+rVV10_Å": 37.5, "carriers_trapped_by_the_perfect_sheet": {"about": "In the same cells and methods, the sheet with no defect was searched for a pair of holes or of electrons that traps itself, from joined atoms and broken bonds, and in HSE06 for a single carrier, from a few distortions. A positive depth means that they are lower trapped than in the band, and a negative one that the state is metastable. No barrier to trapping was calculated, and none of this was checked against a measurement.", "states": [{"carriers": "two electrons", "structure_in_HSE06": "One Ga lies 0.44 Å inwards and 0.91 Å sideways from a site of Ga, with 2 Ga at 2.42 and 2.65 Å and 2 Se at 2.49 Å. From it, that site's other neighbours are 1 Se at 3.48 Å. One Ga lies 0.45 Å inwards and 0.92 Å sideways from a site of Ga, with 2 Ga at 2.42 and 2.65 Å and 2 Se at 2.48 and 2.50 Å. From it, that site's other neighbours are 1 Se at 3.50 Å. Those two sites are 4.51 Å apart.", "transition": "(0/-2)", "below_the_conduction_band_eV": {"HSE06": -0.55, "screened hybrid": -0.11, "r²SCAN+rVV10": -0.57}}, {"carriers": "a hole", "structure_in_HSE06": "No bond is made or broken. The largest moment is 0.08 μB, on Se.", "transition": "(+1/0)", "above_the_valence_band_eV": {"HSE06": -0.27, "screened hybrid": 0.17}}, {"carriers": "two holes", "structure_in_HSE06": "Of the host's atoms, these have drawn apart: Ga–Ga from 2.46 to 4.26 Å.", "transition": "(+2/0)", "above_the_valence_band_eV": {"HSE06": -0.57, "screened hybrid": -0.21, "r²SCAN+rVV10": -0.91}}]}, "formation_energy_eV_per_formula_unit": {"HSE06": -1.42, "r²SCAN+rVV10": -1.26, "rev-vdW-DF2": -1.06}}, "formation_energy_when_neutral_eV": {"caution": "Some of these results are doubtful; see the notes after them.", "from α-B": {"HSE06": 3.72, "r²SCAN+rVV10": 3.68, "rev-vdW-DF2": 3.54}, "notes_on_the_results": {"caution": ["At the charge 0, r²SCAN+rVV10 has another shape or spin than HSE06, and rev-vdW-DF2 starts from that. At the charge 0 the same atoms were 0.5 eV lower as another defect, in HSE06, which isn't counted."]}}, "energy_released_as_the_free_neutral_atom_joins_the_sheet_eV": {"HSE06": 2.49, "r²SCAN+rVV10": 2.62, "rev-vdW-DF2": 2.65}, "charge_with_the_Fermi_level_at_mid_gap": {"HSE06": "+1 or 0", "screened hybrid": "+1 or 0", "r²SCAN+rVV10": "0", "rev-vdW-DF2": "+1"}, "charges_stable_within_the_gap": {"HSE06": [1, 0, -1], "screened hybrid": [1, 0, -1]}, "charge_transition_levels": [{"transition": "(+1/0)", "caution": "Some of these results are doubtful; see the notes after them.", "from_the_vacuum_eV": {"HSE06": -4.83, "screened hybrid": -4.93, "r²SCAN+rVV10": -4.95, "rev-vdW-DF2": -4.84, "r²SCAN+rVV10 with spin–orbit coupling": -4.95}, "above_the_valence_band_eV": {"HSE06": 1.48, "screened hybrid": 1.87, "r²SCAN+rVV10": 1.13, "rev-vdW-DF2": 1.18, "r²SCAN+rVV10 with spin–orbit coupling": 1.11}, "below_the_conduction_band_eV": {"HSE06": 1.37, "screened hybrid": 1.87, "r²SCAN+rVV10": 1.46, "rev-vdW-DF2": 0.69, "r²SCAN+rVV10 with spin–orbit coupling": 1.46}, "notes_on_the_results": {"caution": ["At the charge 0, r²SCAN+rVV10 has another shape or spin than HSE06, and rev-vdW-DF2 starts from that. At the charge 0 the same atoms were 0.5 eV lower as another defect, in HSE06, which isn't counted."]}}, {"transition": "(0/-1)", "caution": "Some of these results are doubtful; see the notes after them.", "from_the_vacuum_eV": {"HSE06": -4.74, "screened hybrid": -4.79, "r²SCAN+rVV10": -4.67, "rev-vdW-DF2": -4.92, "r²SCAN+rVV10 with spin–orbit coupling": -4.67}, "above_the_valence_band_eV": {"HSE06": 1.57, "screened hybrid": 2.0, "r²SCAN+rVV10": 1.41, "rev-vdW-DF2": 1.1, "r²SCAN+rVV10 with spin–orbit coupling": 1.38}, "below_the_conduction_band_eV": {"HSE06": 1.28, "screened hybrid": 1.74, "r²SCAN+rVV10": 1.18, "rev-vdW-DF2": 0.76, "r²SCAN+rVV10 with spin–orbit coupling": 1.18}, "notes_on_the_results": {"caution": ["At the charge 0, r²SCAN+rVV10 has another shape or spin than HSE06, and rev-vdW-DF2 starts from that. At the charge 0 the same atoms were 0.5 eV lower as another defect, in HSE06, which isn't counted."]}}, {"transition": "(-1/-2)", "caution": "Some of these results are doubtful; see the notes after them.", "from_the_vacuum_eV": {"HSE06": -2.94, "screened hybrid": -3.02, "r²SCAN+rVV10": -3.03, "rev-vdW-DF2": -3.13, "r²SCAN+rVV10 with spin–orbit coupling": -3.03}, "above_the_valence_band_eV": {"HSE06": 3.37, "screened hybrid": 3.78, "r²SCAN+rVV10": 3.06, "rev-vdW-DF2": 2.89, "r²SCAN+rVV10 with spin–orbit coupling": 3.03}, "below_the_conduction_band_eV": {"HSE06": -0.52, "screened hybrid": -0.04, "r²SCAN+rVV10": -0.47, "rev-vdW-DF2": -1.02, "r²SCAN+rVV10 with spin–orbit coupling": -0.46}, "notes_on_the_results": {"caution": ["In HSE06 and the screened hybrid the perfect sheet's own level for trapped electrons is deeper than this one or within 0.2 eV of it, so in this step the defect holds them little better, if at all. At the charge -2 the same atoms were 0.7 eV lower as another defect, in r²SCAN+rVV10's rough search, which isn't counted."]}}], "agreement_of_the_methods": "HSE06, r²SCAN+rVV10 and rev-vdW-DF2 agree on the sign of the formation energy from the elements, and span 0.18 eV, or 5% of the largest. HSE06, screened hybrid, r²SCAN+rVV10 and rev-vdW-DF2 disagree on its charge at mid-gap, though a level lies close to there. From the vacuum, the 4 functionals' (+1/0) levels span 0.12 eV, or 4% of HSE06's gap. From the vacuum, the 4 functionals' (0/-1) levels span 0.25 eV, or 9% of HSE06's gap. From the vacuum, the 4 functionals' (-1/-2) levels span 0.19 eV, or 7% of HSE06's gap.", "states": [{"charge": 1, "method": "HSE06", "net_spin_μB": 0, "structure": "One Ga lies 0.22 Å inwards and 1.16 Å sideways from a site of Ga, with 1 B at 2.04 Å, 2 Se at 2.40 Å and 1 Ga at 2.87 Å. From it, that site's other neighbours are 1 Se at 3.32 Å. One Ga lies 0.72 Å inwards and 1.20 Å sideways from a site of Ga, with 1 B at 2.05 Å, 2 Se at 2.34 and 2.42 Å and 1 Ga at 2.87 Å. From it, that site's other neighbours are 2 Se at 3.28 Å. One B lies 0.24 Å inwards and 0.81 Å sideways from a site of Ga, with 2 Ga at 2.04 Å and 2 Se at 2.06 Å. Those two sites are 2.46 Å apart, one above the other. The sheet bends by 0.2 Å across the cell.", "Bader_charges_e": ["Ga +0.85", "Ga +0.87", "B +0.07"], "one_electron_levels_in_the_gap_eV": {"HSE06": ["2.32: empty, 64% on Ga, 33% on Se", "2.67: empty, 60% on Ga, 37% on Se"], "r²SCAN+rVV10 with spin–orbit coupling": ["1.88 (×2): empty", "2.28 (×2): empty", "2.49 (×2): empty"]}, "charge_correction_eV": 0.73, "nearest_atoms": ["Ga 0.00 -0.97 1.06", "Ga 0.00 1.39 -0.57", "B 0.00 -0.62 -0.95", "Se 1.66 -0.98 -2.11", "Se -1.66 -0.98 -2.11", "Se 0.00 2.30 1.68", "Se 0.00 2.77 -2.47", "Se 1.93 -1.03 2.49", "Se -1.93 -1.03 2.49", "Ga 1.98 -3.26 1.36", "Ga -1.98 -3.26 1.36", "Ga 2.04 3.74 -1.40", "Ga -2.04 3.74 -1.40", "Ga 1.91 -3.22 -1.10", "Ga -1.91 -3.22 -1.10", "Ga 2.02 3.63 1.06", "Ga -2.02 3.63 1.06", "Se 0.00 -4.26 2.49", "Ga 3.68 0.21 -1.18", "Ga -3.68 0.21 -1.18", "Ga -3.73 0.19 1.27", "Ga 3.73 0.19 1.27"], "next_states_found": [{"higher_by_eV": {"HSE06": 0.03}, "net_spin_μB": 0, "structure": "One Ga lies in the sheet's middle plane, with 1 B at 2.04 Å, 2 Se at 2.40 Å and 3 Ga at 2.80 and 2.87 (×2) Å. One Ga lies in the sheet's middle plane, with 1 B at 2.04 Å, 2 Se at 2.40 Å and 3 Ga at 2.80 and 2.87 (×2) Å. One B lies 1.23 Å inwards and 1.32 Å sideways from a site of Ga, with 2 Se at 2.03 Å and 2 Ga at 2.04 Å. From it, that site's other neighbours are 2 Se at 3.79 Å. A site of Ga is empty, and around it Se–Se is 3.88 and 3.93 (×2) Å, against 3.78 Å in the perfect sheet. Those two sites are 2.46 Å apart, one above the other."}]}, {"charge": 0, "method": "HSE06", "net_spin_μB": 1, "structure": "One Ga lies 0.27 Å inwards and 1.13 Å sideways from a site of Ga, with 1 B at 2.02 Å, 2 Se at 2.42 Å and 1 Ga at 2.80 Å. From it, that site's other neighbours are 1 Se at 3.33 Å. One Ga lies 0.79 Å inwards and 1.29 Å sideways from a site of Ga, with 1 B at 2.11 Å, 2 Se at 2.44 and 2.53 Å and 2 Ga at 2.80 and 2.90 Å. From it, that site's other neighbours are 2 Se at 3.13 and 3.57 Å. One B lies 0.21 Å inwards and 0.82 Å sideways from a site of Ga, with 2 Ga at 2.02 and 2.11 Å and 2 Se at 2.05 Å. Around a taken site of Ga, Se–Se has closed from 3.78 to 3.32 Å. Those two sites are 2.46 Å apart, one above the other. The sheet bends by 0.2 Å across the cell.", "largest_moments_μB": ["Ga 0.33", "Ga 0.06", "Se 0.06", "Se 0.05", "B 0.05"], "Bader_charges_e": ["Ga +0.82", "Ga +0.59", "B +0.09"], "one_electron_levels_in_the_gap_eV": {"HSE06": ["0.07: up, filled, 51% on Se, 32% on Ga, 17% on B", "1.25: up, filled, 58% on Ga, 35% on Se, 7% on B", "0.18: down, filled, 48% on Se, 32% on Ga, 20% on B", "2.34: down, empty, 61% on Ga, 35% on Se"], "r²SCAN+rVV10 with spin–orbit coupling": ["0.00: filled", "0.08: filled", "1.05: filled", "2.29: empty", "2.34 (×2): empty"]}, "nearest_atoms": ["Ga 0.17 -0.93 1.01", "Ga -0.43 1.36 -0.49", "B 0.11 -0.62 -0.99", "Se 1.79 -0.92 -2.12", "Se -1.52 -1.06 -2.17", "Se 0.15 2.31 1.78", "Se 2.07 -1.01 2.48", "Se -1.76 -1.02 2.46", "Se 0.16 2.70 -2.44", "Ga -1.85 3.72 -1.39", "Ga 2.11 -3.23 1.34", "Ga -1.82 -3.25 1.35", "Ga -1.82 3.61 1.07", "Ga 2.04 -3.16 -1.13", "Ga -1.76 -3.24 -1.11", "Ga -3.43 0.27 -1.20", "Ga 2.12 3.68 -1.35", "Se 0.15 -4.26 2.48", "Ga 3.80 0.24 -1.17", "Ga -3.54 0.22 1.23", "Ga 3.87 0.20 1.27", "Ga 2.11 3.59 1.09"], "next_states_found": [{"higher_by_eV": {"HSE06": 0.0}, "net_spin_μB": 1, "structure": "One B lies 0.60 Å from the sheet's middle plane, with 2 Ga at 1.97 and 2.00 Å and 1 Se at 2.01 Å. Of the host's atoms, these have drawn apart: Ga–Ga from 2.46 to 3.49 Å. The sheet bends by 0.2 Å across the cell."}]}, {"charge": -1, "method": "HSE06", "net_spin_μB": 0, "structure": "One Ga lies 0.70 Å outwards and 0.70 Å sideways from a site of Ga, with 1 B at 2.01 Å and 2 Se at 2.41 Å. From it, that site's other neighbours are 1 Se at 2.91 Å and 1 Ga at 3.42 Å. One Ga lies 0.21 Å inwards and 1.14 Å sideways from a site of Ga, with 1 B at 2.15 Å, 1 Ga at 2.45 Å and 2 Se at 2.50 and 2.62 Å. From it, that site's other neighbours are 1 Se at 3.62 Å. One B lies 0.56 Å inwards and 0.92 Å sideways from a site of Ga, with 3 Ga at 2.01, 2.04 and 2.15 Å and 1 Se at 2.07 Å. Those two sites are 3.79 Å apart, in one plane of atoms. The sheet bends by 0.2 Å across the cell.", "Bader_charges_e": ["Ga +0.84", "Ga +0.73", "B -0.41"], "one_electron_levels_in_the_gap_eV": {"HSE06": ["0.07: filled, 64% on Se, 35% on Ga", "0.13: filled, 60% on Se, 36% on Ga", "0.28: filled, 50% on Se, 30% on Ga, 21% on B", "0.63: filled, 50% on Se, 35% on Ga, 16% on B"], "r²SCAN+rVV10 with spin–orbit coupling": ["0.07 (×2): filled", "0.14 (×2): filled", "0.30 (×2): filled", "0.66 (×2): filled", "2.44 (×2): empty"]}, "charge_correction_eV": 0.73, "nearest_atoms": ["Ga -0.20 1.89 2.00", "Ga 0.25 -0.90 1.06", "B -1.12 0.71 0.67", "Ga -1.02 1.32 -1.27", "Se -2.73 0.46 1.96", "Ga 1.10 -1.64 -1.12", "Se -0.77 4.08 2.81", "Se 1.45 0.42 2.97", "Se -0.94 -2.69 2.32", "Se 2.98 -2.79 2.50", "Ga -2.87 -1.83 1.09", "Ga 3.02 1.51 1.42", "Ga 1.11 4.92 1.39", "Ga -2.77 -1.72 -1.38", "Ga -4.67 1.59 1.02", "Ga -0.79 -4.88 1.21", "Ga 2.99 -4.86 1.34", "Ga 4.80 -1.78 1.37", "Ga -2.67 4.82 1.33", "Se -2.86 0.40 -2.65", "Se 3.02 3.78 2.47", "Se 1.06 0.52 -2.41"], "next_states_found": [{"higher_by_eV": {"HSE06": 0.4}, "net_spin_μB": 0, "structure": "One Ga lies 0.32 Å inwards and 1.13 Å sideways from a site of Ga, with 1 B at 2.02 Å, 2 Se at 2.43 Å and 1 Ga at 2.76 Å. From it, that site's other neighbours are 1 Se at 3.35 Å. One Ga lies 0.77 Å inwards and 1.27 Å sideways from a site of Ga, with 1 B at 2.15 Å, 2 Se at 2.45 and 2.55 Å and 2 Ga at 2.49 and 2.76 Å. From it, that site's other neighbours are 2 Se at 3.06 and 3.66 Å. One Ga lies 0.31 Å inwards and 0.96 Å sideways from a site of Ga, with 2 Ga at 2.40 and 2.49 Å and 2 Se at 2.48 and 2.55 Å. From it, that site's other neighbours are 1 Se at 3.38 Å. One B lies 0.15 Å inwards and 0.85 Å sideways from a site of Ga, with 2 Ga at 2.02 and 2.15 Å and 2 Se at 2.04 Å. The sheet bends by 0.2 Å across the cell."}]}, {"charge": -2, "method": "HSE06", "net_spin_μB": 1, "structure": "One Ga lies 0.22 Å outwards and 1.03 Å sideways from a site of Ga, with 1 B at 2.05 Å, 2 Se at 2.51 and 2.53 Å and 1 Ga at 2.91 Å. From it, that site's other neighbours are 1 Ga at 3.15 Å and 1 Se at 3.21 Å. One Ga lies 0.19 Å inwards and 1.16 Å sideways from a site of Ga, with 1 B at 2.14 Å, 1 Ga at 2.45 Å and 2 Se at 2.51 and 2.53 Å. From it, that site's other neighbours are 1 Se at 3.65 Å. One B lies 0.58 Å inwards and 0.94 Å sideways from a site of Ga, with 3 Ga at 2.03, 2.05 and 2.14 Å and 1 Se at 2.04 Å. Those two sites are 3.78 Å apart, in one plane of atoms. The sheet bends by 0.2 Å across the cell.", "largest_moments_μB": ["Ga 0.30", "Ga 0.08", "B 0.08", "Se 0.06", "Ga 0.06"], "Bader_charges_e": ["Ga +0.57", "Ga +0.74", "B -0.38"], "one_electron_levels_in_the_gap_eV": {"HSE06": ["0.04: up, filled, 68% on Se, 32% on Ga", "0.10: up, filled, 67% on Se, 33% on Ga", "0.18: up, filled, 63% on Se, 34% on Ga", "0.51: up, filled, 52% on Se, 30% on Ga, 18% on B", "0.74: up, filled, 47% on Se, 36% on Ga, 18% on B", "1.76: up, filled, 56% on Ga, 34% on Se, 10% on B", "0.06: down, filled, 71% on Se, 29% on Ga", "0.11: down, filled, 65% on Se, 34% on Ga", "0.20: down, filled, 64% on Se, 33% on Ga", "0.65: down, filled, 49% on Se, 30% on Ga, 21% on B", "0.78: down, filled, 45% on Se, 37% on Ga, 18% on B", "2.73: down, empty, 59% on Ga, 35% on Se, 6% on B"], "r²SCAN+rVV10 with spin–orbit coupling": ["0.07 (×2): filled", "0.12 (×2): filled", "0.23 (×2): filled", "0.54: filled", "0.66: filled", "0.79 (×2): filled", "1.59: filled", "2.29: empty"]}, "charge_correction_eV": 2.92, "nearest_atoms": ["Ga 0.03 2.01 1.54", "Ga 0.19 -0.91 1.08", "B -1.21 0.64 0.64", "Ga -1.11 1.25 -1.30", "Se -2.75 0.46 1.98", "Ga 1.03 -1.67 -1.10", "Se -0.91 3.96 2.80", "Se -1.03 -2.72 2.32", "Se 1.36 0.36 2.93", "Se 2.93 -2.85 2.53", "Ga 1.01 4.74 1.45", "Ga 2.93 1.49 1.46", "Ga -2.93 -1.80 1.08", "Ga -2.84 -1.74 -1.38", "Se 3.00 3.75 2.54", "Ga -4.70 1.52 1.01", "Ga -0.86 -4.89 1.21", "Ga 2.93 -4.89 1.34", "Ga -2.71 4.76 1.34", "Ga 4.73 -1.80 1.39", "Se 1.00 0.48 -2.40", "Ga 2.77 1.49 -1.01", "Se -2.96 0.34 -2.72", "Ga 0.94 4.69 -1.01"], "next_states_found": [{"higher_by_eV": {"HSE06": 0.14}, "net_spin_μB": 1, "structure": "One B lies in the sheet's middle plane, in a hollow, with 4 Ga at 2.01 (×2) and 2.19 (×2) Å. Of the host's atoms, these have drawn apart: Ga–Ga from 2.46 to 3.53 Å and Ga–Se from 2.47 to 3.34 Å (×2)."}]}], "lowest_neutral_shapes_of_the_search": [{"method": "r²SCAN+rVV10, roughly, in the small cell", "above_the_lowest_eV": 0.0, "net_spin_μB": 1, "structure": "One Ga lies 0.64 Å outwards and 0.75 Å sideways from a site of Ga, with 1 B at 1.97 Å and 3 Se at 2.39 (×2) and 2.87 Å. From it, that site's other neighbours are 1 Ga at 3.49 Å. One B lies 0.65 Å inwards and 0.67 Å sideways from a site of Ga, with 2 Ga at 1.98 Å and 1 Se at 2.03 Å. The sheet bends by 0.2 Å across the cell."}, {"method": "r²SCAN+rVV10, roughly, in the small cell", "above_the_lowest_eV": 0.07, "net_spin_μB": 1, "structure": "One Ga lies 0.26 Å inwards and 1.17 Å sideways from a site of Ga, with 1 B at 2.01 Å, 2 Se at 2.40 and 2.42 Å and 1 Ga at 2.76 Å. From it, that site's other neighbours are 1 Se at 3.35 Å. One Ga lies 0.85 Å inwards and 1.29 Å sideways from a site of Ga, with 1 B at 2.11 Å, 2 Se at 2.45 and 2.53 Å and 2 Ga at 2.76 and 2.84 Å. From it, that site's other neighbours are 2 Se at 3.13 and 3.59 Å. One B lies 0.21 Å inwards and 0.81 Å sideways from a site of Ga, with 2 Ga at 2.01 and 2.11 Å and 2 Se at 2.06 Å. Those two sites are 2.44 Å apart, one above the other."}, {"method": "r²SCAN+rVV10, roughly, in the small cell", "above_the_lowest_eV": 0.2, "net_spin_μB": 1, "structure": "One Ga lies in the sheet's middle plane, with 1 B at 2.00 Å, 2 Se at 2.42 Å and 3 Ga at 2.81 Å. One Ga lies in the sheet's middle plane, with 1 B at 2.00 Å, 2 Se at 2.42 Å and 3 Ga at 2.80 Å. One B lies 1.22 Å inwards and 1.36 Å sideways from a site of Ga, with 2 Ga at 2.00 Å and 2 Se at 2.03 Å. From it, that site's other neighbours are 2 Se at 3.77 and 3.79 Å. A site of Ga is empty, and around it Se–Se is 3.80 and 3.90 (×2) Å, against 3.75 Å in the perfect sheet. Those two sites are 2.44 Å apart, one above the other."}, {"method": "r²SCAN+rVV10, roughly, in the small cell", "above_the_lowest_eV": 0.5, "net_spin_μB": 1, "structure": "One B lies in the sheet's middle plane, bridging two atoms, with 2 Ga at 1.99 Å. Of the host's atoms, these have drawn apart: Ga–Ga from 2.43 to 3.79 Å."}], "the_same_neutral_atoms_as_another_defect": {"lower_by_eV": {"HSE06": 0.49, "r²SCAN+rVV10": 0.56}, "method": "HSE06", "net_spin_μB": 1, "structure": "One Se lies 1.14 Å outwards and 0.68 Å sideways from a site of Se, with 1 B at 1.84 Å and 1 Ga at 2.62 Å. From it, that site's other neighbours are 2 Ga at 3.48 Å. One B lies 0.37 Å inwards and 0.35 Å sideways from a site of Se, with 1 Se at 1.84 Å and 2 Ga at 2.14 Å."}, "run_times": ["r²SCAN+rVV10 single point in our DFT code (48 atoms): 17 s on 4 vCPUs (AMD EPYC).", "r²SCAN+rVV10 rough relaxations of the search, up to eight in turn, in our DFT code, 17 runs (49 atoms): 83 to 3,458 s each on 4 vCPUs (AMD EPYC 9755).", "relaxations with a learned potential, and not DFT (49 atoms): 4 s on one shared H100.", "r²SCAN+rVV10 single point in our DFT code, 6 runs (144 to 145 atoms): 64 to 338 s each on 16 vCPUs (AMD EPYC, AMD EPYC 9755).", "r²SCAN+rVV10 relaxation in our DFT code, 14 runs (145 atoms): 201 to 862 s each on 16 vCPUs (AMD EPYC 9755).", "HSE06 single point in our DFT code (144 atoms): 14 s on one H200.", "HSE06 relaxation in our DFT code, 14 runs (145 atoms): 15 to 60 s each on one H100.", "r²SCAN+rVV10 search for a lower electronic state in our DFT code, 8 runs (145 atoms): 424 to 848 s each on 16 vCPUs (AMD EPYC 9755).", "HSE06 search for a lower electronic state in our DFT code, 7 runs (145 atoms): 42 to 54 s each on one H100.", "screened hybrid single point in our DFT code (144 atoms): 48 s on one H200.", "screened hybrid single point with a search for a lower electronic state in our DFT code, 4 runs (145 atoms): 69 to 167 s each on one H100.", "rev-vdW-DF2 single point in our DFT code (144 atoms): 47 s on 16 vCPUs (AMD EPYC).", "rev-vdW-DF2 relaxation with a search for a lower electronic state in our DFT code, 4 runs (145 atoms): 194 to 654 s each on 16 vCPUs (AMD EPYC 9755).", "r²SCAN+rVV10 spin–orbit single point in our DFT code (144 atoms): 16 s on one H200.", "r²SCAN+rVV10 spin–orbit single point with a search for a lower electronic state in our DFT code, 4 runs (145 atoms): 16 to 48 s each on one H100."]}